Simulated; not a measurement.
{"formula": "DyMg", "space_group": "Pm-3m", "property": "surface energy and work function", "of": {"face": "(1 1 0)", "termination": "DyMg, with DyMg at 2.68 Å beneath it as cut"}, "method": {"name": "r²SCAN on a slab", "program": "our DFT code", "known_error": "In our r²SCAN tests, work functions were 0.2 eV too low on average and up to 0.7 (37 faces of 16 crystals), and five elements' mean surface energies within 21% of measurement; compounds' are untested."}, "notes": ["The surface stress is rough: in our test on one face of a metal, it went from 0.8 to 1.9 N/m with the mesh and the thickness.", "The cut breaks 19.7 Dy–Mg (3.28 Å) and 9.9 Dy–Dy (3.79 Å) bonds per nm², for the two new faces together.", "The slab is bare and stoichiometric. A learned potential (PET-OMat) chose its cut and starting positions, from which r²SCAN relaxed it. A reconstruction may have been missed, and no other thickness was tried.", "The remaining notes are on the crystal's structure and ground state.", "Dy is calculated as trivalent, with its 4f electrons held in the core, so their moment and levels are left out. Its PAW file is pslibrary's, regenerated with an added f projector that was set by agreement with VASP."], "caution": "The crystal's structure or ground state is in some doubt; see the notes after the results.", "structure": {"cell": {"a": 3.789}, "sites": [["Dy", "1a", 0, 0, 0], ["Mg", "1b", 0.5, 0.5, 0.5]], "relaxed_in": "r²SCAN", "starting_structure": "a measured one from the Crystallography Open Database", "slab": {"atoms": 12, "thickness_A": 16.1, "surface_cell": {"a": 3.79, "b": 5.36, "gamma": 90.0}}}, "values": {"surface_energy_J_per_m2": 1.04, "work_function_eV": 3.66, "tensile_surface_stress_averaged_over_directions_N_per_m": 0.3, "outer_atoms_move_out_from_slab_middle_A": {"Dy": -0.22, "Mg": 0.1}}, "ground_state": {"method": "r²SCAN", "program": "our DFT code", "energy_above_hull_meV_per_atom": 0, "magnetic_order_without_4f_moments": "none"}, "notes_on_the_results": {"notes": ["The remaining notes are on the crystal's structure and ground state.", "Learned potentials relaxed some other structures of this formula and put them higher, and DFT didn't calculate them, so one may still be lower."]}, "run_times": {"this_property": ["The learned potential PET-OMat, first guess at the structure, which DFT may not use (2 atoms): 13 s on 4 vCPUs (Intel Xeon).", "The learned potential PET-OMat, screening and relaxations of candidate slabs, 3 runs (at most 112 atoms): from 19 s (1 face) to 47 s (8 faces) on 16 vCPUs, summing to 92 s.", "Our DFT code, r²SCAN relaxation in a fixed cell, 3 runs (cell with vacuum): from 15 s (14 atoms, 49 k-points, 4 steps) to 62 s (28 atoms, 28 k-points, 4 steps) on 16 vCPUs (Intel Xeon), summing to 1.7 min.", "Our DFT code, r²SCAN single point, 3 runs (cell with vacuum): from 12 s (14 atoms, 121 k-points) to 2.4 min (28 atoms, 66 k-points) on 16 vCPUs (Intel Xeon), summing to 3.2 min.", "Our DFT code, r²SCAN single point, 2 runs: 28 s (2 atoms, 3,630 k-points) and 74 s (4 atoms, 1,980 k-points) on 4 vCPUs (Intel Xeon).", "Our DFT code, r²SCAN single point, 3 runs: from 6 s (2 atoms, 4,050 k-points) to 31 s (8 atoms, 225 k-points, cell with vacuum) on 4 vCPUs (Intel Xeon 6975P-C), summing to 51 s.", "Our DFT code, r²SCAN relaxation in a fixed cell (8 atoms, 100 k-points, cell with vacuum, 3 steps): 18 s on 4 vCPUs (Intel Xeon 6975P-C).", "Together these used 1.9 vCPU-hours.", "These runs were for 4 cuts of its faces together."]}}